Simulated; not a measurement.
{"material": "amorphous Si₈₆B₁₄ oxide", "family": "silicate glasses and oxynitrides", "design": {"base": "Si", "second": "B", "second_percent": 14, "third": null, "third_percent": 0, "fourth": null, "fourth_percent": 0, "nitrogen": 0}, "nominal_atomic_percent": {"B": 4.78, "O": 65.87, "Si": 29.35}, "method": "One cell of this glass, which learned potentials quenched from the melt and DFT then relaxed. One cell's values scatter about the glass's. Springs kept the hot anions from pairing. So fast a quench leaves more disorder than a real glass has, and the composition may really crystallise or unmix. VASP then calculated the cells in r²SCAN+rVV10 at one k-point, without spin. A cell counts as relaxed if no force is over 0.15 eV/Å. A learned potential proposes how the ions follow a strain or a field, and directions in which it slides are pinned. That can leave one cell's modulus a fifth too high. The moduli are Voigt's averages, an upper bound. Neighbours are counted within 1.32 times the cation's usual distance to its three nearest anions, and their means are over the cations. The mean bond length averages each kind of bond's median. The formation energy is from the elements' crystals and molecules, whose runs had their own cutoff and k-meshes, with no correction. The electrons' responses are plain r²SCAN's. The spectrum is of independent electrons on a finer mesh, with the empty bands raised by HSE06's shift. Tauc's line is fitted where α is 30,000 to 200,000 per cm, and no gap is given where it ends well below the cells' lowest transitions. The index is at 633 nm, from ε∞ in a finite field, with that spectrum's dispersion.", "check_against_measurements": {"summary": "Against measurements on dense films and bulk glasses of oxides and oxynitrides, this method's mean error, and its root-mean-square error in a change, were: density 1% low and 5% (45 cases); Young's modulus 18% low and 21% (29 cases); index 1% high and 3% (34 cases); dielectric constant κ 3% low and 37% (76 cases); Tauc gap 13% low and 23% (31 cases, and 1 with no value). Over amorphous materials of all sorts, they were 1% high and 2% for 50 bond lengths, and 1% high and 13% for 53 coordination numbers. No formation energy or thermal conductivity was compared.", "properties": {"density": {"bar": "met", "least_change_taken_as_resolved": "12%"}, "Young's modulus": {"bar": "missed, with an error in a change of 21% (23% among films), against a bar of 11% and 64% for predicting no change", "least_change_taken_as_resolved": "26%"}, "refractive index": {"bar": "missed, with an error in a change of 4.1% among films, against a bar of 3.5% and 19% for predicting no change", "least_change_taken_as_resolved": "7%"}, "dielectric constant κ": {"bar": "missed, with an error in a change of 37% (45% among films), against a bar of 15% and 90% for predicting no change", "least_change_taken_as_resolved": "57%"}, "Tauc gap": {"bar": "missed, with an error in a change of 23%, against a bar of 9% and 39% for predicting no change", "least_change_taken_as_resolved": "26%"}, "mean bond length": {"bar": "missed, with an error in a change of 2.7% among films, against a bar of 2% and 22% for predicting no change", "least_change_taken_as_resolved": "4%"}, "mean coordination number": {"bar": "missed, with an error in a change of 13% (15% among films), against a bar of 10% and 69% for predicting no change", "least_change_taken_as_resolved": "17%"}}}, "atoms_in_the_cell": {"B": 6, "O": 67, "Si": 29}, "density_g_per_cm3": 2.231, "youngs_modulus_gpa": 59.192, "mean_coordination": 3.829, "mean_bond_length_angstrom": 1.585, "formation_energy_ev_per_atom": -2.913, "bulk_modulus_gpa": 36.755, "shear_modulus_gpa": 24.031, "failures": [], "structure_from_the_learned_potential": {"cubic_cell_side_angstrom": 11.336, "positions_angstrom": {"B": [[11.176, 1.24, 8.953], [3.647, 3.956, 9.444], [2.949, 8.902, 7.217], [10.321, 6.724, 11.067], [1.351, 0.838, 4.287], [3.214, 5.849, 11.056]], "O": [[4.552, 1.173, 2.803], [2.575, 5.362, 5.894], [10.464, 3.635, 0.617], [5.565, 10.754, 6.592], [0.739, 0.009, 3.391], [3.859, 8.225, 6.445], [7.864, 4.0, 0.767], [5.249, 6.747, 4.712], [2.196, 4.924, 3.373], [6.183, 1.788, 4.766], [1.843, 2.994, 6.673], [0.42, 6.408, 4.471], [0.722, 10.068, 1.052], [5.865, 6.825, 9.373], [9.541, 6.111, 0.665], [6.648, 11.02, 3.366], [6.92, 1.926, 2.047], [10.629, 9.654, 7.738], [2.255, 1.794, 3.861], [6.882, 8.401, 2.843], [1.061, 0.701, 5.612], [9.475, 9.976, 1.01], [9.29, 7.083, 4.109], [1.626, 8.566, 7.184], [4.773, 9.249, 4.188], [0.992, 1.084, 8.24], [5.393, 9.695, 1.324], [3.247, 4.549, 8.289], [3.424, 9.917, 8.011], [7.248, 9.328, 5.233], [6.566, 8.589, 7.645], [5.877, 4.236, 4.464], [11.026, 8.712, 5.345], [8.162, 10.644, 7.344], [4.422, 3.32, 6.3], [3.723, 4.671, 10.589], [8.785, 1.681, 0.085], [4.655, 5.377, 2.497], [5.044, 9.221, 10.204], [3.265, 3.23, 1.782], [8.474, 7.215, 8.765], [2.779, 7.404, 4.207], [2.608, 5.771, 0.938], [7.042, 10.894, 11.086], [2.316, 0.805, 1.44], [8.552, 4.891, 5.254], [9.039, 9.915, 9.757], [10.98, 8.369, 2.682], [9.99, 0.717, 8.527], [3.945, 2.622, 9.526], [9.468, 4.704, 2.813], [10.874, 7.939, 0.024], [5.254, 0.584, 8.782], [6.292, 2.339, 10.739], [7.596, 8.475, 0.253], [10.552, 6.12, 9.851], [3.428, 7.04, 10.41], [10.779, 7.045, 7.396], [11.041, 1.17, 1.302], [7.052, 3.405, 6.721], [11.21, 1.916, 10.136], [5.467, 7.215, 0.634], [3.33, 0.867, 6.955], [7.201, 5.877, 3.116], [9.201, 4.905, 7.795], [6.917, 5.979, 7.1], [4.567, 0.438, 11.165]], "Si": [[9.437, 10.553, 8.325], [1.803, 1.393, 6.881], [6.372, 8.365, 1.325], [5.461, 10.434, 11.231], [10.814, 9.043, 1.222], [5.029, 1.564, 10.069], [0.871, 0.167, 1.768], [9.784, 6.304, 8.44], [5.874, 3.137, 5.612], [6.906, 9.855, 6.717], [10.364, 2.081, 0.172], [3.048, 4.061, 6.749], [7.419, 2.439, 0.58], [0.031, 8.493, 6.918], [6.094, 1.187, 3.246], [7.952, 4.77, 6.739], [6.36, 9.532, 3.898], [3.187, 4.808, 2.119], [8.636, 5.642, 3.836], [5.72, 5.6, 3.675], [9.312, 4.606, 1.204], [6.945, 7.149, 8.22], [1.976, 6.019, 4.528], [10.785, 7.673, 4.129], [8.328, 9.878, 11.19], [3.112, 1.773, 2.46], [4.388, 11.183, 7.616], [4.95, 7.604, 10.451], [4.153, 7.923, 4.888]]}}, "structure_relaxed_by_dft": {"cubic_cell_side_angstrom": 11.325, "positions_angstrom": {"B": [[11.178, 1.24, 8.953], [3.656, 3.963, 9.431], [2.946, 8.89, 7.21], [10.308, 6.723, 11.055], [1.354, 0.83, 4.292], [3.201, 5.849, 11.045]], "O": [[4.559, 1.162, 2.79], [2.57, 5.371, 5.886], [10.461, 3.641, 0.622], [5.562, 10.744, 6.578], [0.741, 0.0, 3.394], [3.853, 8.211, 6.433], [7.859, 4.003, 0.766], [5.244, 6.732, 4.707], [2.191, 4.917, 3.372], [6.179, 1.776, 4.762], [1.839, 2.999, 6.669], [0.413, 6.411, 4.464], [0.72, 10.058, 1.048], [5.851, 6.819, 9.36], [9.519, 6.116, 0.661], [6.657, 11.001, 3.349], [6.924, 1.927, 2.048], [10.613, 9.635, 7.744], [2.267, 1.783, 3.865], [6.881, 8.383, 2.834], [1.07, 0.691, 5.619], [9.458, 9.975, 1.016], [9.271, 7.086, 4.12], [1.623, 8.55, 7.178], [4.777, 9.236, 4.179], [1.007, 1.091, 8.242], [5.374, 9.673, 1.329], [3.254, 4.561, 8.277], [3.426, 9.905, 8.003], [7.249, 9.311, 5.226], [6.561, 8.583, 7.638], [5.868, 4.22, 4.445], [11.013, 8.715, 5.343], [8.155, 10.641, 7.333], [4.411, 3.323, 6.283], [3.717, 4.669, 10.584], [8.786, 1.681, 0.091], [4.646, 5.376, 2.485], [5.031, 9.216, 10.198], [3.266, 3.223, 1.784], [8.464, 7.203, 8.76], [2.777, 7.401, 4.186], [2.591, 5.764, 0.938], [7.023, 10.892, 11.097], [2.319, 0.796, 1.441], [8.535, 4.885, 5.248], [9.019, 9.916, 9.75], [10.961, 8.365, 2.679], [9.991, 0.719, 8.52], [3.962, 2.628, 9.502], [9.47, 4.707, 2.816], [10.858, 7.94, 0.019], [5.256, 0.573, 8.779], [6.295, 2.331, 10.729], [7.585, 8.467, 0.244], [10.542, 6.111, 9.841], [3.412, 7.042, 10.399], [10.763, 7.033, 7.381], [11.035, 1.176, 1.318], [7.039, 3.395, 6.717], [11.208, 1.909, 10.14], [5.46, 7.197, 0.626], [3.337, 0.871, 6.948], [7.195, 5.867, 3.104], [9.189, 4.89, 7.793], [6.908, 5.973, 7.088], [4.55, 0.446, 11.157]], "Si": [[9.427, 10.55, 8.319], [1.809, 1.398, 6.881], [6.363, 8.346, 1.319], [5.44, 10.427, 11.232], [10.797, 9.039, 1.219], [5.029, 1.564, 10.058], [0.872, 0.164, 1.772], [9.775, 6.291, 8.431], [5.864, 3.128, 5.602], [6.904, 9.846, 6.708], [10.364, 2.085, 0.183], [3.043, 4.07, 6.74], [7.419, 2.44, 0.581], [0.031, 8.483, 6.916], [6.099, 1.178, 3.24], [7.94, 4.758, 6.736], [6.365, 9.516, 3.888], [3.179, 4.802, 2.115], [8.627, 5.642, 3.834], [5.714, 5.588, 3.663], [9.305, 4.612, 1.206], [6.936, 7.141, 8.212], [1.97, 6.02, 4.518], [10.767, 7.677, 4.127], [8.312, 9.877, 11.183], [3.118, 1.765, 2.461], [4.389, 11.171, 7.608], [4.935, 7.599, 10.437], [4.151, 7.911, 4.878]]}}, "run_times": ["melt and quench on the learned potential PET-MAD-S 1.6 (with VASP's single points, to correct its pressure), 4 runs (97 to 100 atoms): 2,689 to 5,242 s each on 4 vCPUs (AMD EPYC, Intel Xeon).", "r²SCAN+rVV10 relaxation in VASP, 6 runs (97 to 102 atoms): 244 to 503 s each on 16 vCPUs (AMD EPYC).", "r²SCAN response to a field in VASP, 4 runs (97 to 102 atoms): 822 to 2,490 s each on 16 vCPUs (AMD EPYC).", "r²SCAN+rVV10 force constants in VASP, 4 runs (97 to 102 atoms): 440 to 667 s each on 16 vCPUs (AMD EPYC).", "r²SCAN+rVV10 elastic constants in VASP, 6 runs (97 to 102 atoms): 660 to 1,147 s each on 16 vCPUs (AMD EPYC, Intel Xeon).", "HSE06 levels in VASP, 4 runs (97 to 102 atoms): 103 to 166 s each on 16 vCPUs (AMD EPYC).", "r²SCAN optical spectrum in VASP, 4 runs (97 to 102 atoms): 359 to 606 s each on 16 vCPUs (AMD EPYC, Intel Xeon).", "melt and quench on the learned potential PET-MAD-S 1.6, 2 runs (102 atoms): 3,012 to 3,127 s each on 4 vCPUs (Intel Xeon).", "r²SCAN response to a field in VASP (again, by damped steps, as the Born charges had missed their sum rule), 3 runs (97 to 102 atoms): 1,709 to 2,538 s each on 16 vCPUs (AMD EPYC)."]}